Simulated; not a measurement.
{"step": "Sc(C2H5)Cp2* → ScCp2* + C2H5*", "abbreviations": {"Cp": "cyclopentadienyl, C5H5"}, "face": "Al₃Sc(111)", "about": "Part of a network of reactions for the thermal atomic layer deposition of Al3Sc on itself. The slab was cut from the crystal at rev-vdW-DF2's lattice (a = 4.094 Å), and is 7.3 Å thick, with its lowest 50% of atoms held and Al and Sc outermost. In rev-vdW-DF2 it had the lowest surface energy of 9 endings of 5 low-index faces that aren't polar, each in its smallest cell, at chemical potentials midway between those of the film's equilibria with its two neighbouring solids. In rev-vdW-DF2's tests of this slab with Cl, CO and an adatom, a finer k-mesh than the energies' moved an energy of adsorption by up to 0.03 eV (2.3%), a wider cell (where the site was the same) by 0.04 eV (2.8%), and more held layers by 0.11 eV (7.6%), where the percentages are of those energies' mean size.", "method": "Plane-wave PAW DFT in our DFT code. rev-vdW-DF2 made the structures and vibrations, from starts that learned potentials proposed, and r²SCAN+rVV10, optB88-vdW and RPBE are single points on those structures. optB88-vdW is close kin to rev-vdW-DF2, so their agreement shows little, and RPBE has no dispersion, so it binds large fragments too weakly. A star marks what is adsorbed. Each fragment is alone in its cell on a clean face, where a film that grows is crowded and rough. Energies are electronic, with no zero-point energy unless they say so. The slab is Al84Sc28, with its lowest 56 atoms held, in a cell of 2.03 nm² by 27.5 Å, with a dipole correction. Its k-mesh is 2×2 shifted for structures and 2×2 shifted for energies, which are extrapolated from a Gaussian smearing of 0.2 eV. Each energy had a search for lower electronic states. rev-vdW-DF2's also tested for a magnet, and the other methods have spin only where it found one. Wavenumbers are with the slab held still, so by the reduced mass the stretch of a bond to one of its atoms is too low, by up to about half where that atom is much the lighter. Reactants and products are each at their lowest found, and apart, from runs that aren't among those timed here. Atoms count as bonded within 1.22 times the sum of their covalent radii plus 0.1 Å, and hollows of different stacking aren't told apart.", "search": "The learned potential PET-MAD began 18 scans and 40 guesses with the bonds half made, and refined the lowest, which it also tried at 24 other places. Another learned potential climbed from 32 copies of the lowest tops. DFT tried 3 of the lowest paths, and a lower one may exist. Moves between sites and conformers are taken to be faster than the step. One calculator jumped between all these structures, which is the likely cause of any warning on its trajectory's energy.", "known_errors": ["Against 15 barriers of small molecules on Ru, Rh, Ir and NiAl, derived from measurements (three are those of functionals that match molecular beams, one of them RPBE), the mean absolute error was 0.41 eV (46% of the mean size) in rev-vdW-DF2, 0.50 (55%) in r²SCAN+rVV10, 0.35 (39%) in optB88-vdW and 0.16 (18%) in RPBE. On average rev-vdW-DF2 put the 7 from the gas 0.56 eV (77%) too low, the 5 splittings on the surface 0.29 eV (31%) too low and the 3 recombinations 0.28 eV (22%) too high. In rev-vdW-DF2, 29 differences between them of over 0.2 eV (0.87 on average) were 58% off, and 86% had the right sign. So rev-vdW-DF2 missed our pass mark (0.2 eV and 25%, with differences under 50% off and 85% right in sign). RPBE met it. Trends between faces are barely tested. No measured case had a halogen, a precursor or a large ligand, or was on Mo or a silicide.", "In all 26 whole reactions that were checked against tabulated enthalpies (of metal halides, carbonyls and RuO₄), all four methods put the way from the gaseous precursor to the film too far uphill, by a mean 1.6 to 1.9 eV a molecule (47% to 57% of the mean size). Their spread doesn't show this error, and how it's shared among the steps is unknown.", "A random 162 steps were searched again on PET-MAD alone, about three times as hard and from another seed. In rev-vdW-DF2 its top was over 0.1 eV lower (about 14% of a typical barrier) in 24, and that much higher in 11. Only 10 of the lower ones were converged saddles that lead to the products, and those were at most 0.5 eV lower.", "As a test of the program alone, VASP made r²SCAN+rVV10 single points on the same structures for 1099 steps of smaller fragments without spin. Its barriers differed from our DFT code's by a mean 0.004 eV (0.6% of their mean size), and by at most 0.03."], "outcome": "The top is a saddle that was converged on DFT's forces, with a negative curvature along its mode. DFT relaxations from its two sides gave the structures before and after it. Those could stop at 0.05 eV/Å, so either may be a shelf and no true minimum.", "top_above_the_reactants_eV": {"rev-vdW-DF2": 0.01, "r²SCAN+rVV10": -0.01, "optB88-vdW": 0.02, "RPBE": 0.0, "range": "0.03 eV, of values near zero (0.03 eV without RPBE)"}, "reaction_energy_eV": {"rev-vdW-DF2": -0.49, "r²SCAN+rVV10": -0.54, "optB88-vdW": -0.4, "RPBE": -0.44, "range": "0.14 eV, 30% of their mean size (0.14 eV without RPBE)", "signs": "agree"}, "rates": {"about": "By transition-state theory, at kT/h over the highest in free energy of the top and the two sides, with no tunnelling, diffusion or count of equivalent paths. Where two fragments meet, a constant is per site, and is to be multiplied by both coverages. The adsorbate's atoms vibrate harmonically on a rigid slab, with imaginary modes and those under 50 cm⁻¹ raised to that, which understates the entropy of what is loosely bound.", "°C": [200, 300, 400], "forward": {"rev-vdW-DF2_zero_point_change_to_the_top_eV": -0.02, "rev-vdW-DF2_prefactor_over_the_top_at_300_°C_per_s": "2.6e+12", "log10_rate_constant_per_s": {"rev-vdW-DF2": [12.5, 12.5, 12.5], "r²SCAN+rVV10": [12.7, 12.7, 12.7], "optB88-vdW": [12.4, 12.4, 12.4], "RPBE": [12.6, 12.6, 12.6], "range": [0.3, 0.3, 0.3], "range_without_RPBE": [0.3, 0.3, 0.3]}}, "backward": {"rev-vdW-DF2_zero_point_change_to_the_top_eV": 0.01, "rev-vdW-DF2_prefactor_over_the_top_at_300_°C_per_s": "1.6e+12", "log10_rate_constant_per_s": {"rev-vdW-DF2": [6.7, 7.7, 8.3], "r²SCAN+rVV10": [6.5, 7.5, 8.2], "optB88-vdW": [7.7, 8.4, 9.0], "RPBE": [7.4, 8.2, 8.8], "range": [1.2, 0.9, 0.8], "range_without_RPBE": [1.2, 0.9, 0.8]}}}, "in_rev-vdW-DF2": {"apart": {"Sc(C2H5)Cp2*": "Sc to 2 Al and 1 Sc; C to 1 Al; C to 1 Sc (×2); H to 1 Sc", "ScCp2*": "Sc to 3 Al and 1 Sc; C to 1 Sc (×5)", "C2H5*": "C to 1 Al and 1 Sc; C to 1 Sc"}, "along_the_path": {"before": {"eV_against_the_top_on_the_structures_mesh": -0.01, "parting_Sc1–C2_Å": 2.7, "bonded": "Sc to 2 Al and 1 Sc; C to 1 Al; C to 1 Sc (×2); H to 1 Sc"}, "top": {"eV_against_the_top_on_the_structures_mesh": 0.0, "parting_Sc1–C2_Å": 3.0, "bonded": "Sc to 2 Al and 1 Sc; C to 1 Al; C to 1 Sc (×2); H to 1 Sc"}, "after": {"eV_against_the_top_on_the_structures_mesh": -0.15, "parting_Sc1–C2_Å": 4.31, "bonded": "Sc to 2 Al and 1 Sc; C to 1 Al and 1 Sc; C to 1 Sc (×2); H to 1 Sc"}}, "at_the_top": {"bonds_to_the_slab_Å": {"Sc1–Al(s)": [3.12, 3.37], "Sc1–Sc(s)": [3.65], "C2–Al(s)": [2.13], "C5–Sc(s)": [2.64], "C13–Sc(s)": [2.75], "H14–Sc(s)": [2.18]}, "own_bonds_Å": {"Sc1–H3": 2.15, "C2–C5": 1.53, "Sc1–C9": 2.48, "Sc1–C11": 2.5, "C9–C11": 1.41, "Sc1–C13": 2.48, "C11–C13": 1.42, "Sc1–C15": 2.51, "C13–C15": 1.43, "Sc1–C17": 2.49, "C9–C17": 1.43, "C15–C17": 1.41, "Sc1–C19": 2.5, "Sc1–C21": 2.52, "C19–C21": 1.42, "Sc1–C23": 2.52, "C21–C23": 1.42, "Sc1–C25": 2.49, "C23–C25": 1.42, "Sc1–C27": 2.5, "C19–C27": 1.42, "C25–C27": 1.42}, "bader_charge_e": -0.47, "bader_charges_e": {"Sc1": 1.58, "C2": -0.59, "C5": -0.07, "C9": -0.14, "C11": -0.13, "C13": -0.27, "C15": -0.15, "C17": -0.13, "C19": -0.15, "C21": -0.15, "C23": -0.16, "C25": -0.16, "C27": -0.12}, "work_function_eV": {"clean": 4.43, "with_it": 3.74}, "d_band_centre_of_the_bonded_atoms_when_clean_eV": 1.96, "largest_move_of_a_slab_atom_Å": 0.24, "wavenumbers_cm-1": "29 37 63 71 77 89 99 106 131 137 184 206 218 235 248 251 287 297 316 351 359 518 589 595 597 599 703 762 773 784 792 816 824 827 830 846 847 877 883 888 924 931 981 984 1001 1013 1028 1038 1047 1056 1060 1126 1127 1141 1202 1221 1244 1322 1337 1342 1357 1362 1368 1415 1422 1425 1430 1446 1466 2712 2768 2802 2822 2918 2959 3071 3109 3119 3123 3124 3128 3134 3147 3153", "structure_Å": "Sc1 0.00 0.00 2.93; C2 1.58 2.43 2.15; H3 1.20 1.78 2.98; H4 1.01 3.37 2.30; C5 3.05 2.67 2.50; H6 3.41 3.63 2.07; H7 3.24 2.78 3.58; H8 3.72 1.84 2.16; C9 -1.23 1.24 4.69; H10 -0.68 1.61 5.55; C11 -1.47 1.94 3.49; H12 -1.15 2.95 3.26; C13 -2.21 1.09 2.62; H14 -2.81 1.47 1.77; C15 -2.47 -0.12 3.32; H16 -3.06 -0.96 2.94; C17 -1.86 -0.04 4.58; H18 -1.88 -0.81 5.35; C19 1.95 -0.21 4.49; H20 2.37 0.68 4.95; C21 2.37 -0.79 3.27; H22 3.16 -0.43 2.62; C23 1.58 -1.95 3.05; H24 1.67 -2.68 2.24; C25 0.67 -2.08 4.13; H26 -0.06 -2.88 4.25; C27 0.92 -1.01 5.03; H28 0.41 -0.84 5.97; Sc(s) -1.84 0.87 -0.09; Al(s) 0.35 -0.98 -0.01; Al(s) 0.88 1.81 0.24; Sc(s) 3.63 2.78 -0.08"}}, "notes": ["Whatever has over nine atoms other than H is in a wider cell than the rest. Each energy is taken against its own cell's clean slab."], "doubts": ["Some of these results are doubtful; see the notes after them."], "notes_on_the_results": {"doubts": ["On a rigid slab the saddle has no imaginary mode, so its lowest one is left out of the rates."]}, "run_times": ["a search for a fragment's poses with the learned potential PET-MAD (140 atoms): 1,453 s on 16 vCPUs (AMD EPYC).", "a search for a step's saddles with the learned potential PET-MAD (140 atoms): 4,209 s on 16 vCPUs (AMD EPYC).", "rev-vdW-DF2 search for a saddle and its ends in our DFT code, with the learned potential PET-MAD choosing the steps, 2 runs (140 atoms): 732 to 2,668 s each on 16 vCPUs (AMD EPYC, Intel Xeon).", "rev-vdW-DF2 relaxation of a slab in our DFT code (112 atoms): 53 s on 16 vCPUs (AMD EPYC).", "rev-vdW-DF2 single point on a slab in our DFT code, with a search for lower electronic states, 3 runs (112 to 140 atoms): 47 to 405 s each on 16 vCPUs (AMD EPYC).", "r²SCAN+rVV10 single point on a slab in our DFT code, with a search for lower electronic states, 2 runs (112 to 140 atoms): 128 to 153 s each on 16 vCPUs (AMD EPYC).", "optB88-vdW single point on a slab in our DFT code, with a search for lower electronic states, 2 runs (112 to 140 atoms): 37 to 59 s each on 16 vCPUs (AMD EPYC, Intel Xeon).", "RPBE single point on a slab in our DFT code, with a search for lower electronic states, 2 runs (112 to 140 atoms): 37 to 44 s each on 16 vCPUs (AMD EPYC, Intel Xeon).", "searches for saddles and their ends with a learned potential, and not DFT (140 atoms): 30 s on one shared H100.", "rev-vdW-DF2 force constants of an adsorbate by finite differences in our DFT code, 5 runs (140 atoms): 694 to 1,319 s each on 16 vCPUs (AMD EPYC, Intel Xeon)."]}